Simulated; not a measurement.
{"formula": "EuZnGeS4", "space_group": "Fddd", "property": "magnetic ground state among collinear orders", "method": {"name": "r²SCAN", "program": "dft", "known_error": "On compounds whose moments are Eu's in our tests, it told rightly whether a magnet has a net moment or is an antiferromagnet in 40 of 65, gave a net moment to 25 of the 51 antiferromagnets, and gave moments to all 6 that have no magnetic order. Its competing phases and elements may have used any of our builds. Put on one zero, their energies agreed within 0.13 meV per atom in nine of ten, but about one magnetic run in fifty ended in another state."}, "notes": ["The moments are spins alone, and a site's is that within a sphere whose radius is about 0.4 of its atom's shortest bond.", "A label such as Eu1 counts that element's sites, in the structure's order.", "The polarisation is averaged over about 0.1 eV.", "r²SCAN can make the volume of a compound of divalent Eu 5% too small.", "r²SCAN can choose the wrong magnetic order in a metal."], "caution": "Some of these results are doubtful; see the notes after them.", "structure": {"origin_choice": 2, "cell": {"a": 12.191, "b": 20.428, "c": 20.531}, "sites": [["Eu", "8a", 0.125, 0.125, 0.125], ["Eu", "8b", 0.125, 0.125, 0.625], ["Eu", "16g", 0.125, 0.125, 0.3695], ["Zn", "32h", 0.0873, 0.2958, 0.2467], ["Ge", "32h", 0.1304, 0.2598, 0.7526], ["S", "32h", 0.0086, -0.0012, 0.9115], ["S", "32h", 0.0053, 0.2505, 0.6684], ["S", "32h", 0.0094, 0.344, 0.4998], ["S", "32h", 0.0176, 0.0795, 0.751]], "relaxed_in": "r²SCAN", "starting_structure": "a measured one from the Crystallography Open Database"}, "values": {"magnetic_order": "ferrimagnetic", "kind_of_order_is_decided_in_this_method": false, "net_moment_μB_per_formula_unit": 3.52, "magnetisation_T": 0.26, "site_moments_μB": {"Eu1": -6.77, "Eu2": 6.83, "Eu3": 6.79}, "spin_polarisation_at_fermi_level_percent": 19, "list_of_orders": [{"order": "the ground state's order (spins opposed in all of the Eu1–Eu3 pairs at 5.02 Å, none of the Eu2–Eu3 pairs at 5.25 Å, all of the Eu1–Eu3 pairs at 5.95 Å and none of the Eu2–Eu3 pairs at 5.95 Å)", "energy_meV_per_magnetic_atom": -1.2}, {"order": "spins opposed in 3/4 of the Eu1–Eu3 pairs at 5.02 Å, 1/4 of the Eu2–Eu3 pairs at 5.25 Å, 3/4 of the Eu1–Eu3 pairs at 5.95 Å and 1/4 of the Eu2–Eu3 pairs at 5.95 Å", "energy_meV_per_magnetic_atom": -1.2}, {"order": "spins opposed in all of the Eu1–Eu3 pairs at 5.02 Å, none of the Eu2–Eu3 pairs at 5.25 Å, half of the Eu1–Eu3 pairs at 5.95 Å and half of the Eu2–Eu3 pairs at 5.95 Å", "energy_meV_per_magnetic_atom": -1.1}, {"order": "spins opposed in all of the Eu1–Eu3 pairs at 5.02 Å, all of the Eu2–Eu3 pairs at 5.25 Å, all of the Eu1–Eu3 pairs at 5.95 Å and all of the Eu2–Eu3 pairs at 5.95 Å", "energy_meV_per_magnetic_atom": -1.0}, {"order": "parallel spins", "energy_meV_per_magnetic_atom": 0}]}, "ground_state": {"method": "r²SCAN", "program": "dft", "energy_above_hull_meV_per_atom": 46}, "notes_on_the_results": {"notes": ["By their coarse meshes of k-points, the list's energies can be several meV off.", "The magnetic order is undecided, since the lowest states are too close to rank with confidence. One of them has a net moment of 1.8 μB per formula unit, and the values are for another. Spins are opposed in all of the Eu1–Eu3 pairs at 5.02 Å and in none of the Eu2–Eu3 pairs at 5.25 Å. The pairs that S bridges at over 140° are Eu–S–Eu at 5.95 Å (145 to 153°), half opposed.", "This is the lowest state found from 46 collinear starts. The list's distances and energies, per Eu, are from rougher runs with fewer k-points, on the structure relaxed from parallel spins. With the full k-points, and relaxed only where that promised a gain, this state lies 1.3 meV per Eu below parallel spins. Relaxing this order promised next to no gain, so its structure is the one to which the parallel start relaxed. The list leaves out further states, from −1.1 up.", "r²SCAN puts europium's filled 4f states too high, which often closes a gap, and then makes its magnetic order and spin polarisation unreliable. In that functional the crystal's electrons nearly fill whole bands, so the real one may well be a semiconductor."]}}